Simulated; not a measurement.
{"formula": "EuLuAgTe3", "space_group": "Cmcm", "property": "effective masses", "method": {"name": "r²SCAN+rVV10 without spin–orbit coupling or phonons, as the bare bands' conductivity masses, averaged over each edge's carriers at 300 K", "program": "The DFT code and BoltzTraP2 26.3.1", "known_error": "We have no test on magnets or on bands as narrow as its holes', whose masses depend strongly on the functional, and whose real carriers often hop as small polarons."}, "notes": ["A carrier's mass is the harmonic mean over directions.", "The distance to the next band is the least at one k-point, among the states within 0.1 eV of the edge.", "A density-of-states mass is that of one band with both spins which would hold as many carriers.", "The moments are held in their order, which a real crystal may have lost at 300 K. Another order, even of nearly the same energy, can halve or double a heavy mass.", "Values are capped at 50 mₑ. A heavier mass is only rough, and the interpolation's noise can make it far too light.", "r²SCAN+rVV10 puts europium's filled 4f states too high, so the holes here may be theirs where a real crystal's aren't.", "Coordinates of k are in the reciprocal axes of the conventional cell.", "The remaining notes are on the crystal's structure and ground state.", "r²SCAN can make the volume of a compound of divalent Eu 5% too small.", "r²SCAN puts europium's filled 4f states too high, so the real gap may be much wider than r²SCAN's.", "The ground state's two gaps alone don't show whether spin–orbit coupling has inverted the bands.", "With spin–orbit coupling a gap in r²SCAN+rVV10 is usually too narrow, unless the bands are inverted, so it needn't be nearer the real one than the gap without.", "r²SCAN+rVV10 can choose the wrong magnetic order, or give one to a crystal that really has none."], "caution": "Some of these results are doubtful; see the notes after them.", "values": {"electron_mass_mₑ": 0.66, "electron_masses_by_direction_mₑ": {"along a": 0.33, "along c": 1.1, "along b": 1.6}, "electron_density_of_states_mass_mₑ": 0.71, "effective_density_of_conduction_states_at_300_K_per_cm3": 1.5e+19, "conduction_bottom_at": "near k = (0, 0.81, 0)", "distance_to_the_next_conduction_band_of_its_spin_eV": 0.13, "distance_to_the_conduction_bottom_of_the_other_spin_eV": 0.08, "hole_mass_mₑ": 24, "hole_masses_by_direction_mₑ": {"along a": 11, "along c": 44, "along b": "over 50"}, "hole_density_of_states_mass_mₑ": 11, "effective_density_of_valence_states_at_300_K_per_cm3": 9.4e+20, "valence_top_at": "Γ", "distance_to_the_next_valence_band_of_its_spin_eV": 0.0, "distance_to_the_valence_top_of_the_other_spin_eV": 0.64}, "structure": {"cell": {"a": 4.337, "b": 14.429, "c": 11.165}, "sites": [["Ag", "4c", 0, 0.471, 0.25], ["Eu", "4c", 0, 0.7623, 0.25], ["Lu", "4a", 0, 0, 0], ["Te", "4c", 0, 0.0914, 0.25], ["Te", "8f", 0, 0.3567, 0.0524]], "relaxed_in": "r²SCAN+rVV10", "starting_structure": "a calculated one from the Open Quantum Materials Database"}, "ground_state": {"method": "r²SCAN+rVV10", "program": "dft", "energy_above_hull_meV_per_atom": 27, "magnetic_order": "ferromagnetic", "kind_of_order_is_decided_in_this_method": false}, "notes_on_the_results": {"notes": ["Spin–orbit coupling, which is left out, takes much of r²SCAN+rVV10's gap, so the real masses may be far from these, and even several times lighter.", "Holes, whose edge lies at Γ: 11.4 mₑ along a, 44.4 along c and 59 along b, with a harmonic mean of 23.6. Their density-of-states mass, that of one band with both spins which would hold as many carriers as all their valleys do, is 11.2 mₑ. At the edge's own wavevector, the next band of its spin lies 0.07 eV lower. Among the states within 0.1 eV of the edge, that vertical distance falls to zero. The other spin's edge lies about 0.64 eV lower.", "The gap of these bands, 0.32 eV, is well under HSE06's, 1.19, so their edges may be other states than the real ones, or have other shapes.", "The remaining notes are on the crystal's structure and ground state.", "The crystal lies 27 meV per atom above another structure of this formula, one from OQMD in space group Pnma.", "The magnetic order is undecided, since the lowest states are too close to rank with confidence.", "The gap depends on the order: in r²SCAN+rVV10 and on the same k-points, another state, with opposed spins and no net moment, has a gap that is 0.06 eV wider."]}, "run_times": {"this_property": ["r²SCAN+rVV10 single point with band energies, 7 runs (12 atoms, 108 k-points, spin-polarised): from 23 s (bands at 1 k-point) to 1.9 min (bands at 320 k-points) on 16 vCPUs (Intel Xeon), summing to 7.0 min.", "BoltzTraP2, band interpolation and Boltzmann transport (12 atoms, 18 bands, 451 irreducible k-points): 14 s on 4 vCPUs (AMD EPYC).", "Together these used 1.9 vCPU-hours."]}}